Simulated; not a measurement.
{"formula": "CdS", "space_group": "F-43m", "property": "point defect", "of": {"defect": "interstitial Ti"}, "method": {"name": "r²SCAN supercell at one k-point, searched from several starting structures in PBEsol, relaxed in VASP, given its energies by single points in our DFT code, corrected for its size, and set against HSE06's band edges, with VASP's changes of energy in a larger supercell of 128 atoms", "program": "VASP 6.6.1 for the supercells' structures, with our DFT code for their energies, our DFT code for the band edges and the permittivity, and pydefect 0.10.1 for the correction", "known_error": "Twenty-nine levels of Ti to Cu, nearly all in tetrahedral semiconductors, were 0.2 eV from measured ones on average, but both in gaps of over 3.5 eV were 0.8 too high; formation energies were 0.5 eV off for Schottky and Frenkel pairs, nearly all in halides, and a like calculation of neutral oxygen vacancies was 0.8 eV off; those tests had no larger supercell. All those tests but the oxygen vacancies' had VASP's energies for the supercells, and not our DFT code's. The cells weren't relaxed again in our DFT code, which would usually change the energies only slightly. A capture's relaxation and emission peak are more sensitive to that."}, "notes": ["Where Ti has a partly filled d or f shell, its levels are less sure, since r²SCAN misplaces such a shell.", "The remaining notes are on the crystal's structure and ground state.", "The gap in r²SCAN is typically 20 to 30% too narrow, by our tests."], "caution": "Some of these results are doubtful; see the notes after them.", "values": {"host_band_gap_eV": 2.11, "stable_charges": [4, 3, 2, 1], "further_charges_may_be_stable": true, "transition_levels": [{"charges": "+4/+3", "above_valence_band_eV": 0.58, "below_conduction_band_eV": 1.53}, {"charges": "+3/+2", "above_valence_band_eV": 1.2, "below_conduction_band_eV": 0.91}, {"charges": "+2/+1", "above_valence_band_eV": null, "below_conduction_band_eV": null}], "formation_energy_with_fermi_level_at_valence_band_top_eV": {"+4": -2.4, "+3": -1.82, "+2": -0.62, "+1": null}, "formation_energy_with_fermi_level_in_mid_gap_eV": 1.34, "growth_for_these_energies": {"favours_the_defect": "most", "chemical_potentials_from_elements_at_0_K_eV": {"Ti": -1.73}, "in_equilibrium_with": ["elemental Cd", "solid Ti₃S₄ (structure by analogy)"]}, "unpaired_electrons": {"+4": 0, "+3": 1, "+2": 2}, "capture_of_a_carrier": {"charge_before": 2, "captures": "hole", "zero_phonon_line_eV": 1.2, "relaxation_energy_eV": 0.65, "mean_phonon_energy_meV": 33, "huang_rhys_factor": 19.6, "classical_barrier_to_nonradiative_capture_eV": 0.12, "emission_peak_if_radiative_eV": 0.55, "emission_width_at_300_K_eV": 0.46}}, "structure": {"cell": {"a": 5.878}, "sites": [["Cd", "4a", 0, 0, 0], ["S", "4c", 0.25, 0.25, 0.25]], "relaxed_in": "r²SCAN", "starting_structure": "a measured one from the Crystallography Open Database"}, "ground_state": {"method": "r²SCAN", "program": "our DFT code", "energy_above_hull_meV_per_atom": 0, "magnetic_order": "none"}, "notes_on_the_results": {"notes": ["Charges from +4 to 0 were calculated, in a supercell of 54 atoms whose images lie 12.5 Å apart. There, at one mean-value k-point, away from Γ, VASP relaxed 19 defect structures with PBEsol, and then, with r²SCAN, the best at each charge that the defect held. A relaxation stops, often at its first step in the second functional, once it is predicted to gain under 4 meV more in the first or 8 meV in the second, and that gain is counted. One that runs out of steps may have up to 50 meV left. The size correction (after Kumagai and Oba) uses a static permittivity of 9.1.", "Aligned by the mean electrostatic potential, HSE06's valence-band top lies 0.38 eV below r²SCAN's, and its conduction-band bottom 0.20 eV above r²SCAN's, whose gap is 1.53 eV with the supercell's settings. Unless it is said below, a deep level stays put while those edges move, so its depth changes by that edge's shift.", "The formation energies and levels are from single points in our DFT code with r²SCAN, at the same k-point, on the structures that VASP relaxed: the perfect cell's and the defect's at charges of +4, +3, +2 and 0. The elements' energies are our DFT code's too, as the chemical potentials are. The structures, the spins, the orbitals that decide which states count, the band masses, the changes in the larger supercell and the relaxation that follows a capture are VASP's. So are r²SCAN's own gap and band edges above.", "With r²SCAN, VASP also relaxed the states that are stable or nearly so in a larger supercell, of 128 atoms whose images lie 16.6 Å apart, and corrected them likewise. That changed their energies by −0.23 eV at +4, −0.09 eV at +3 and −0.05 eV at +2. The results include those changes, while the structures, the relaxation that follows a capture and any other state's energy are the first cell's. Counting from the valence-band top, the first cell alone gave (+4/+3) at 0.44 eV; (+3/+2) at 1.15 eV; (+2/+1) not settled; (+1/0) not settled. A still larger cell might move (+4/+3) by up to as much again, either way.", "The level (+2/+1) isn't given: a further electron may well be held like the one before it, but this method can't show how deeply. It isn't known whether the defect can turn negative.", "At a charge of +4, it has 4 S at 2.29 Å. At a charge of +3, with one unpaired electron and 98% of the atoms' spin on one Ti, it has 4 S at 2.39 Å. At a charge of +2, with two unpaired electrons and 94% of the atoms' spin on one Ti, it has 4 S at 2.49 Å.", "From its element at 0 K, whatever else that would form, it costs 1.73 eV less.", "At a charge of +2 the defect can capture a hole from the valence-band top, which frees 1.20 eV. The atoms then move, by 2.7 amu^½ Å in mass-weighted distance, and give 0.65 eV to phonons, so the emission peaks at 0.55 eV. Of that relaxation, 0.23 eV is the correction for the cell's size, mostly for the ions' polarisation beyond it. The motion and its forces are only those within the cell. By the forces that set off that motion, the phonons' mean energy is 33 meV, and so the Huang–Rhys factor is 20. That makes the band 0.34 eV wide at half its height in the cold, and 0.46 eV at 300 K. The two states' parabolas cross 0.12 eV up, which is the classical barrier to capture without light. Any error in HSE06's gap passes into these energies. Stiff modes rule the phonons' mean energy, so the Huang–Rhys factor is a lower bound. This isn't the light of a transition within Ti's own d or f shells, which wasn't calculated. In our tests in GaN, this method's emission peaks were 0.15 to 0.9 eV too low.", "Whether a charge more negative than +1 is stable isn't known, since that turns on an energy that this method can't give.", "These numbers aren't settled, and are only for information. With the Fermi level at the valence-band top, the formation energy came out at 1.38 eV or less at a charge of +1 and 3.46 eV or less at 0. A bound isn't a run's energy, but that of the next charge with a weakly bound carrier added.", "With the Fermi level less than 0.61 eV above the valence-band top its energy is below zero, so it would form until it had pushed the Fermi level back.", "The size correction reaches 3.3 eV in the first supercell, so the energy at a charge of +4 and +3 is less sure. Each charge's spin was chosen at a k-point that splits degenerate levels, and in PBEsol unless another came close there, so a higher one may be the true one. Only its likeliest places were calculated, so a lower one may have been missed. Only the nearest neighbours are listed, so longer bonds may be left out.", "Another form of this crystal is 3 meV per atom lower, so this one may be unstable to a distortion that this supercell can't hold."]}, "run_times": {"this_property": ["Our DFT code, r²SCAN single point, 6 runs: from 3 s (2 atoms, 6×6×6 k-mesh) to 1.9 min (55 atoms, 1 k-point, spin-polarised, charged cell) on 4 vCPUs, summing to 5.3 min.", "Our DFT code, HSE06 single point (2 atoms, 6×6×6 k-mesh): 4 s on 16 vCPUs (AMD EPYC).", "Our DFT code, r²SCAN single point with band energies (2 atoms, 7×7×7 k-mesh, bands at 4 k-points): 4 s on 4 vCPUs (AMD EPYC).", "Our DFT code, r²SCAN DFPT Γ-point phonons, permittivity and Born charges with their ground state (2 atoms, 7×7×7 k-mesh, 9×9×9 k-mesh for the density and further k-points of its own for the field's response): 11 s on 4 vCPUs (AMD EPYC).", "pydefect, finite-size charge corrections, 23 runs: 2 to 4 s each on 4 vCPUs (AMD EPYC), summing to 65 s.", "Its runs, timed or not, include those on the perfect crystal, and any on an element, but not those behind its hull of competing phases."]}}